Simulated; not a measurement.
{"formula": "Ge2SeS", "space_group": "P2_1/m", "property": "quasiparticle band gap", "method": {"name": "G₀W₀ from r²SCAN, without phonons or spin–orbit coupling, but for the values that name the coupling", "program": "dft", "known_error": "In our tests on 44 semiconductors without heavy atoms, none an oxide, G₀W₀ from r²SCAN missed the measured band gap by 0.15 eV on average, and was more often too wide."}, "notes": ["For the gap with spin–orbit coupling, each band edge is moved as the coupling moves it in r²SCAN.", "The DFT code gives the quasiparticle levels, and our own scripts extrapolate them in plane waves and k-points and interpolate them onto a denser mesh of k-points.", "Coordinates of k are in the reciprocal axes of the conventional cell."], "values": {"band_gap_eV": 1.72, "gap_type": "direct, or nearly so", "valence_top_at": "Γ", "conduction_bottom_at": "Γ", "least_direct_gap_eV": 1.72, "numerical_error_eV": 0.06, "quasiparticle_weight_at_valence_top": 0.77, "quasiparticle_weight_at_conduction_bottom": 0.78, "gap_between_the_same_states_in_r²SCAN_eV": 1.23, "gap_between_the_same_states_with_bare_exchange_eV": 6.0, "band_gap_with_spin_orbit_eV": 1.71, "least_direct_gap_with_spin_orbit_eV": 1.71}, "measured": ["Measured on Ge2SeS (alloy, Pnma): band gap 1.28 eV (optical absorption).", "Measured on Ge2SeS (alloy, Pnma): band gap 1.38 eV (polarised absorption and photoreflectance).", "Measured on Ge2SeS (alloy, Pnma): smallest direct gap 1.38 eV (polarised absorption and photoreflectance)."], "structure": {"cell": {"a": 4.499, "b": 3.708, "c": 10.725, "beta": 90.54}, "sites": [["Ge", "2e", 0.1103, 0.25, 0.3669], ["Ge", "2e", 0.3631, 0.25, 0.8847], ["Se", "2e", 0.5082, 0.25, 0.6536], ["S", "2e", 0.9856, 0.25, 0.1462]], "relaxed_in": "r²SCAN+rVV10", "starting_structure": "an ordered model of a disordered alloy, made by putting other elements into a structure from the Materials Project or the Crystallography Open Database and relaxing it with the learned potential PET-OMat"}, "ground_state": {"method": "r²SCAN+rVV10", "program": "dft", "energy_above_hull_meV_per_atom": 30, "band_gap_eV": 1.21, "magnetic_order": "none"}, "notes_on_the_results": {"notes": ["G₀W₀ starts from r²SCAN without rVV10, whose gap on this structure is 1.23 eV.", "Other k-points, in another valley or along a flat band, lie so near an edge in energy that whether the gap is direct is too close to tell. Taken at face value, the conduction band is about as high at a point near k = (0.03, 0.4, 0.06) as at Γ.", "On 96 k-points, with the screening and the empty bands cut off at 100 eV, G₀W₀'s gap is an unconverged 1.55 eV. Extrapolating the mesh, from 40 and 96 points, changes that by 0.00 eV. Extrapolating the basis, by runs with harder PAW files and cutoffs of up to 260 eV on a coarser mesh, and by a remainder that is fitted to higher cutoffs in small cells, changes it by +0.18 eV. The numerical error is about ±0.06 eV, mostly from the basis.", "Spin–orbit coupling changes r²SCAN's gap by under 0.02 eV."]}, "run_times": {"this_property": ["G₀W₀@r²SCAN quasiparticle energies with their ground state, 2 runs (8 atoms): 13 s (40 k-points, 456 bands, 100 eV screening cutoff) and 34 s (6 k-points, 1,753 bands, 260 eV screening cutoff) on 16 vCPUs (AMD EPYC).", "G₀W₀@r²SCAN quasiparticle energies with their ground state (8 atoms, 96 k-points, 456 bands, 100 eV screening cutoff): 40 s on 60 vCPUs (Intel Xeon).", "G₀W₀@r²SCAN quasiparticle energies with their ground state, 3 runs (8 atoms, 6 k-points): from 12 s (456 bands, 100 eV screening cutoff) to 45 s (911 bands, 165 eV screening cutoff) on 4 vCPUs (AMD EPYC), summing to 83 s.", "r²SCAN+rVV10 single point with band energies (8 atoms, 60 k-points, bands at 42 k-points): 10 s on 4 vCPUs (Intel Xeon).", "r²SCAN single point, 2 runs (8 atoms): 7 s (60 k-points) and 12 s (200 k-points) on 4 vCPUs (AMD EPYC).", "r²SCAN single point with band energies, 2 runs (8 atoms, 60 k-points): 6 s (bands at 24 k-points) and 16 s (bands at 110 k-points) on 4 vCPUs (AMD EPYC).", "r²SCAN+SOC single point with band energies (8 atoms, 60 k-points, with a search for the band edges over many further k-points): 9 s on 16 vCPUs (AMD EPYC).", "Together these used 64 vCPU-minutes."]}}